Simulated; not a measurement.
{"formula": "VMoTe4", "space_group": "Cm", "property": "magnetic ordering temperature, exchange couplings and magnons", "method": {"name": "r²SCAN linear response, with a classical Monte Carlo", "program": "The DFT code and UppASD 6.0.2"}, "notes": ["The spins are turned slightly, with all the electrons free to relax, and the energy is mapped on E = −Σ J e·e over pairs of unit vectors, so a positive J favours parallel spins.", "The Curie–Weiss temperature is much rougher than an ordering temperature, and can have the wrong sign where couplings compete.", "A coupling's neighbours are the number of such pairs that an atom of its first site has, on average.", "The values leave out spin–orbit coupling.", "The remaining notes are on the crystal's structure and ground state.", "r²SCAN+rVV10 can give a metal moments that are too large, or that the real one lacks, and can choose the wrong order."], "caution": "Some of these results are doubtful; see the notes after them.", "structure": {"cell": {"a": 14.279, "b": 3.498, "c": 6.411, "beta": 110.91}, "sites": [["V", "2a", 0, 0, 0], ["Mo", "2a", 0.4864, 0, 0.6254], ["Te", "2a", 0.0963, 0, 0.465], ["Te", "2a", 0.3925, 0, 0.1564], ["Te", "2a", 0.6424, 0, 0.0126], ["Te", "2a", 0.8423, 0, 0.6199]], "relaxed_in": "r²SCAN+rVV10", "starting_structure": "a calculated one from the Alexandria database"}, "values": {"neel_temperature_K": 95, "mean_field_temperature_K": 142, "curie_weiss_temperature_K": 58, "model_keeps_the_order": true, "magnon_bandwidth_meV": 165, "fastest_magnon_speed_km_per_s": 37, "slowest_magnon_speed_km_per_s": 14, "mean_spins_by_hirshfeld_partitioning_μB": {"V": 0.74}, "chief_couplings": [{"pair": "V–V", "distance_Å": 3.5, "neighbours": 2, "spins": "parallel", "J_meV": 11.6}, {"pair": "V–V", "distance_Å": 6.41, "neighbours": 2, "spins": "opposed", "J_meV": -2.1}, {"pair": "V–V", "distance_Å": 7.3, "neighbours": 4, "spins": "opposed", "J_meV": -0.46}, {"pair": "V–V", "distance_Å": 7.35, "neighbours": 4, "spins": "opposed", "J_meV": -0.7}, {"pair": "V–V", "distance_Å": 10.49, "neighbours": 2, "spins": "parallel", "J_meV": 0.8}]}, "ground_state": {"method": "r²SCAN+rVV10", "program": "dft", "energy_above_hull_meV_per_atom": 93, "magnetic_order": "antiferromagnetic"}, "notes_on_the_results": {"notes": ["In this calculation it is a metal. The moment on Mo (0.21 μB) counts as induced, and not as a spin. Induced moments are by Hirshfeld's partitioning. The spins of V are given the atoms' own moments, by Hirshfeld's partitioning, since the DFT code's figure for the moment that turns with each is much smaller, or of the other sign. The magnons depend on that choice, and are rough.", "All of one atom's couplings add up to: V +36.7 meV. In such a sum each counts as positive where it favours this order. The model fades them out between 12 and 24 Å, and each sum is of the faded ones, though the chief couplings are given whole. In the model, parallel spins lie 11 meV per spin above this order, with the structure held.", "In the model this order is stable against every small turn, so no spiral, canting or other order lies lower.", "Moments this small change their size as they turn, which the model leaves out, so the temperatures may be wrong by a factor of two or more.", "The magnons are from linear spin-wave theory without anisotropy. The higher magnons would be broadened by the electrons' spin flips. The model holds these small moments at a fixed size, so its magnons may be far off.", "The response is on a k-mesh of 400 points, with a smearing of 0.1 eV.", "A metal's distant couplings converge slowly. In our test on 142 metals of up to 16 atoms, by the force theorem, a k-mesh 1.5 times as fine, with the couplings faded out by 36 Å, changed the mean-field temperature by a median 1%. It changed those stiffnesses and magnon speeds that we would give as values by a median 3%, and one in ten by over 14%, and it reversed the order's stability against small turns in 9 of the metals.", "The remaining notes are on the crystal's structure and ground state.", "Another structure of this formula, one from OQMD in space group P-6m2, lies 23 meV per atom below the crystal."]}, "run_times": {"this_property": ["r²SCAN single point (12 atoms, 54 k-points, spin-polarised, light settings): 19 s on 4 vCPUs (AMD EPYC).", "r²SCAN single point with exchange couplings (12 atoms, 400 k-points, spin-polarised): 18 min on 16 vCPUs (Intel Xeon).", "UppASD, classical Heisenberg Monte Carlo temperature scan with the model's ground state and spin waves (2 spins and 386 couplings per cell, supercells of some thousands of spins): 3.0 min on 2 vCPUs (AMD EPYC).", "Together these used 5.0 vCPU-hours."]}}